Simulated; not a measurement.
{"formula": "Ca2Pt6GeAs", "space_group": "Pmmn", "property": "Bader charges", "method": {"name": "r²SCAN, with Bader's analysis of the density", "program": "our DFT code", "known_error": "In our tests on over 100 crystals, our DFT code's and VASP's mean charges of an element differed by 0.01 e in the median, and by about 0.3 e at most, in perchlorates, where our DFT code's match a calculation with all the electrons."}, "notes": ["Sites are numbered by element in the order of the structure's list, and are given only where an element's atoms differ by 0.05 e or more.", "A Bader charge is not an oxidation state: in a salt it's usually smaller, and in an alloy it also counts how the atoms share the space.", "Our own script averages the atoms' charges, and gives any maximum of the density on a bond between two like atoms of a non-metal or metalloid to those atoms.", "Electrons between the atoms, as in an electride, count as an atom's unless the density has a maximum there.", "The values leave out spin–orbit coupling."], "structure": {"origin_choice": 2, "cell": {"a": 5.537, "b": 8.514, "c": 8.332}, "sites": [["Ca", "4e", 0.25, 0.5061, 0.2234], ["Pt", "4e", 0.25, 0.5024, 0.61], ["Pt", "4f", 0.0061, 0.25, 0.007], ["Pt", "4f", 0.4999, 0.25, 0.5083], ["Ge", "2a", 0.25, 0.25, 0.7631], ["As", "2b", 0.25, 0.75, 0.7603]], "relaxed_in": "r²SCAN", "starting_structure": "a calculated one from the Alexandria database"}, "values": {"mean_charges_e": {"Ca": 1.5, "Pt": -0.63, "Ge": 0.55, "As": 0.2}, "charges_of_unlike_sites_e": {"Pt1": -0.57, "Pt2": -0.85, "Pt3": -0.46}, "mean_basin_volumes_Å3": {"Ca": 13.7, "Pt": 23.1, "Ge": 14.5, "As": 16.3}}, "ground_state": {"method": "r²SCAN", "program": "our DFT code", "energy_above_hull_meV_per_atom": 60, "magnetic_order": "none"}, "run_times": {"this_property": ["Our DFT code, r²SCAN single point with Bader charges (20 atoms, 250 k-points): 44 s on 16 vCPUs (Intel Xeon)."]}}